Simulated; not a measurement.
{"property": "XPS core-level shifts at a defect", "host": "monoclinic HfO₂", "formula": "HfO2", "space_group": "P2_1/c", "defect": "F on a site of O next to Zr on a site of Hf", "symbol": "F_O–Zr_Hf(-1)", "charge": -1, "series": ["Core-level shifts of F in monoclinic HfO₂", "Core-level shifts of Zr in monoclinic HfO₂"], "method": "Every value is calculated by DFT, and not measured, in the plane-wave PAW program VASP 6.6.1. The cell has 144 sites, on a lattice from r²SCAN in our DFT code, with one mean-value k-point, a cutoff of 410 eV and the PAW files F, Hf_sv_GW, O and Zr_sv. The start is the lowest state of this charge in an earlier search of many sites, shapes and spins, in r²SCAN and HSE06. Its relaxation is in the meta-GGA r²SCAN, as a closed shell. That state's bonds, charges and core levels are used to choose at most three atoms, within 5.5 Å of the defect. On that structure, r²SCAN, the screened hybrid HSE06 and the GGA PBEsol give each one's binding energy as the difference of two total energies (ΔSCF), without and with a whole core hole. Its electron leaves the cell, the valence electrons relax, and the atoms and the other core electrons are held. The hole has no spin, and there is no spin–orbit coupling. Such an energy holds a constant of the PAW file, so only its shift is given, from a reference in the same supercell. Our own code aligns each cell with the perfect one by its far atoms' core levels, and takes out the potential of a charged defect's images, as Kumagai and Oba's point charges (Phys. Rev. B 89, 195205) in the crystal's calculated static permittivity. Bader charges are from critic2, with the smooth valence density summed in the whole density's basins, so they can differ from all-electron ones. The warm-ups start from neutral atoms' density, which in a charged cell draws a harmless warning from VASP's mixer (BRMIX).", "definitions": "A positive shift is to a higher binding energy. It's that between two peaks of one sample, with one Fermi level, in the limit of few defects. A defect that moves the Fermi level also moves all the peaks together, which isn't counted. A charged defect's own potential is counted, with no screening by free carriers or by a nearby defect of the other sign. The initial-state part is from the Kohn–Sham core level in the ground state, and the screening part is the rest, which is negative where the electrons screen the hole better than at the reference. The final state is the one that an SCF with a closed shell reached, and there are no satellites, widths or intensities. Few atoms lie beside a dilute defect, so a shift doesn't show that its peak could be seen. A small v is a vacancy.", "lab_check": "This method missed its lab check, whose mark was a mean miss of 25%. On 36 shifts of a host's atom with one or two known bonds changed, r²SCAN's mean miss was 0.63 eV, or 56% of the measured shifts' mean size (59% in HSE06 and 52% in PBEsol). Of the 34 that were measured at 0.3 eV or more, it gave 33 the right sign and 1 almost no shift, but it gave the smaller shift of Si–H in silicon the wrong sign. All are lines of O, C, Si, Ge or As, so no metal's line was checked, and none was measured at a lone defect in a bulk crystal. They are of the same bond at a surface, at an interface or in a film, where its strain, screening and charge differ. Our shift was too large in 13 of the 14 where our defect was charged (mostly O–H), and too small in 15 of the 22 where it was neutral. On 6 shifts between two forms of a guest, mostly in heavily doped or implanted samples, r²SCAN's mean miss was 2.55 eV (89%), with every sign right. Most of that miss is from two shifts in SiO₂ between forms of opposite charge, which it made about 2.5 times too large.", "known_error": "In our tests in r²SCAN, a cell about twice as large moved 35 shifts at 16 charged defects by a mean 0.02 eV (1.5% of their mean size) and at most 0.08, and 12 shifts at 6 neutral ones by a mean 0.04 eV (6%) and at most 0.15, at a deep defect in silicon. A cutoff of 600 eV with harder PAW files for the light elements moved 20 shifts by a mean 0.01 eV (0.7%). Like atoms' core levels in the perfect cells differ by up to 0.04 eV, and mostly by under 0.01, so a shift of under 0.1 eV means little. Searching 61 defects again, with three times the random moves, found a lower state at 7 of their 183 stable charges (4%).", "notes": ["In our tests on a few gas molecules, this PAW file for Hf, with its frozen core, made Hf 4f shifts from the HfO₂ molecule's line about 0.3 eV (19%) larger than all-electron ΔSCF's in PySCF."], "lines": [{"line": "F 1s", "atom": "F1", "which": "the defect's own F", "neighbours_in_r²SCAN": "2 Hf at 2.15 to 2.24 Å, 1 Zr at 2.26 Å and 6 O at 2.46 to 2.78 Å", "Bader_charge_in_r²SCAN_e": -0.8, "against": "the line of F_O(+1) in the same crystal", "shift_eV": {"r²SCAN": -0.76, "HSE06": -0.82, "PBEsol": -0.69}, "agreement_between_methods": "The three methods agree on the sign. They span 0.13 eV, or 17% of their mean size.", "parts_in_r²SCAN_eV": {"initial_state": -0.65, "screening": -0.11}, "alignment_and_images_included_in_r²SCAN_eV": -0.34, "reference_sites_in_r²SCAN": [{"neighbours": "3 Hf at 2.15 to 2.28 Å and 6 O at 2.48 to 2.77 Å", "Bader_charge_e": -0.79}]}, {"line": "Zr 3d", "atom": "Zr2", "which": "the defect's own Zr", "neighbours_in_r²SCAN": "6 O at 2.10 to 2.30 Å and 1 F at 2.26 Å", "Bader_charge_in_r²SCAN_e": 2.21, "against": "the line of Zr_Hf(0) in the same crystal", "note": "With the hole the lowest empty level lies only 0.03 eV in PBEsol above the highest filled one, at this k-point. So some charge may have fallen towards that hole, or another final state may lie close by, and this shift is less sure.", "shift_eV": {"r²SCAN": -2.42, "HSE06": -2.93, "PBEsol": -2.0}, "agreement_between_methods": "The three methods agree on the sign. They span 0.93 eV, or 38% of their mean size.", "parts_in_r²SCAN_eV": {"initial_state": -1.31, "screening": -1.11}, "alignment_and_images_included_in_r²SCAN_eV": -0.17, "reference_sites_in_r²SCAN": [{"neighbours": "7 O at 2.05 to 2.26 Å", "Bader_charge_e": 2.66}]}, {"line": "Hf 4f", "atom": "Hf5", "which": "the Hf whose bonds the defect changes most, or one of several such, which is on or near a site of its own, 2.2 Å from the nearest part of the defect", "neighbours_in_r²SCAN": "6 O at 2.03 to 2.22 Å and 1 F at 2.15 Å", "Bader_charge_in_r²SCAN_e": 2.66, "against": "the line of Hf in the perfect crystal", "no_value": {"r²SCAN": "With the core hole, the far atoms feel about half of the usual charge or less, by a rough test of ours. So unless a filled defect level is only polarised, the valence band may have given the defect much of an electron, leaving a hole spread over the cell, whose energy this cell can't give."}}], "structure_in_r²SCAN": {"shape": "One F lies on a 3-fold site of O, with 2 Hf at 2.15 to 2.24 Å, 1 Zr at 2.26 Å and 6 O at 2.46 to 2.78 Å. One Zr lies on a 7-fold site of Hf, with 6 O at 2.10 to 2.30 Å and 1 F at 2.26 Å. Those two atoms are 2.26 Å apart. The site of O that holds F is of kind 2 of 2, which has 3 Hf at 2.04 to 2.14 Å in the perfect crystal.", "largest_force_eV_per_Å": 0.04, "triplet_above_the_closed_shell_at_this_structure_and_k_point_eV": 0.36, "nearest_and_most_shifted_atoms": {"columns": "atom, x, y and z (Å from the defect's middle), Bader charge (e), and initial-state shift (eV; F 1s, Hf 4f, O 1s and Zr 3d) from its own site in the perfect crystal, or for one of the defect's own atoms from its reference", "rows": ["F1 -0.942 -0.619 -0.089 -0.80 -0.65", "Zr2 0.942 0.619 0.089 +2.21 -1.31", "O3 0.046 1.054 -1.756 -1.31 -0.01", "O4 -0.504 1.879 0.966 -1.30 -0.38", "Hf5 -2.172 -2.232 0.626 +2.66 +0.22", "O6 2.643 1.556 -0.966 -1.39 -0.30", "O7 1.973 1.520 1.832 -1.36 -0.13", "Hf8 -1.703 0.051 -2.090 +2.63 +0.04", "O9 1.455 -1.020 1.579 -1.36 -0.30", "O10 1.877 -1.139 -1.058 -1.36 -0.27", "O11 -3.164 -1.122 -1.027 -1.36 +0.04", "O12 -1.364 -1.478 2.446 -1.30 -0.06", "O13 -0.387 -3.188 0.820 -1.30 -0.04", "O14 -0.523 -1.503 -2.696 -1.30 -0.11", "O15 -2.732 1.541 -0.833 -1.36 -0.06", "Hf16 2.921 3.011 0.546 +2.47 -0.80", "Hf17 1.241 2.603 -2.403 +2.51 -0.45", "Hf18 3.438 -0.015 -2.059 +2.60 -0.58", "Hf19 -2.108 3.022 0.611 +2.61 -0.34", "O20 4.711 1.929 0.854 -1.30 -0.31", "O21 2.798 1.475 -3.497 -1.35 -0.31", "O22 4.168 4.546 -0.147 -1.30 -0.32"]}, "references": {"F_O(+1)": "One F lies on a 3-fold site of O, with 3 Hf at 2.15 to 2.28 Å and 6 O at 2.48 to 2.77 Å. The site of O that holds F is of kind 2 of 2, which has 3 Hf at 2.04 to 2.14 Å in the perfect crystal.", "Zr_Hf(0)": "One Zr lies on a 7-fold site of Hf, with 7 O at 2.05 to 2.26 Å."}, "primitive_cell_Å": ["5.1136 0.0000 -0.0068", "0.0000 5.1816 0.0000", "-0.8647 0.0000 5.2237"], "supercell_matrix": [[-1, 2, -1], [1, 2, 1], [2, -1, -1]], "nearest_image_Å": 12.4}, "run_times": ["r²SCAN relaxation in VASP, with core levels and a triplet's single point, 2 runs (144 atoms): 491 to 1,058 s each on 16 vCPUs (AMD EPYC, Intel Xeon).", "r²SCAN relaxation of the perfect cell in VASP, with core levels and Bader charges (144 atoms): 341 s on 16 vCPUs (AMD EPYC).", "r²SCAN relaxation in VASP, with core levels, a triplet's single point and Bader charges (144 atoms): 707 s on 16 vCPUs (AMD EPYC).", "r²SCAN single point in VASP, and its Bader charges in critic2, 4 runs (144 atoms): 203 to 362 s each on 16 vCPUs (AMD EPYC, Intel Xeon).", "r²SCAN single points without a core hole and with each, in VASP, from a semilocal warm-up, 5 runs (144 atoms): 433 to 4,078 s each on 16 vCPUs (AMD EPYC, Intel Xeon).", "HSE06 single point without a core hole, in VASP, from a semilocal warm-up, 4 runs (144 atoms): 1,096 to 2,156 s each on 16 vCPUs (AMD EPYC, Intel Xeon).", "HSE06 single point with a core hole, in VASP, from a semilocal warm-up, 6 runs (144 atoms): 1,254 to 2,085 s each on 16 vCPUs (AMD EPYC, Intel Xeon).", "PBEsol single points without a core hole and with each, in VASP, from a semilocal warm-up, 4 runs (144 atoms): 345 to 595 s each on 16 vCPUs (AMD EPYC).", "PBEsol single point without a core hole, in VASP, from a semilocal warm-up (144 atoms): 222 s on 16 vCPUs (AMD EPYC)."]}